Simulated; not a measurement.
{"formula": "Sc3ZrS4", "space_group": "P2/c", "property": "optical response and colour of a metal", "method": {"name": "r²SCAN", "program": "dft", "known_error": "In our tests on 21 metals, its reflectance near 633 nm missed the measured one by 4 percentage points in the median, but by 19 to 28 in copper, TiN and AuAl₂, and in an earlier test by 38 in VN."}, "notes": ["The spectrum is that of independent particles, without local fields or spin–orbit coupling. The free electrons' damping isn't calculated, but taken as 0.1 eV. The transitions between bands are smeared by 0.1 eV, and their lifetimes, which would smooth peaks and dips, are left out.", "A reflectance is a flat surface's at normal incidence, and the colour is that of its mirror reflection in daylight. They and ε are means over polarisations. The film is free-standing and has that mean ε, and the sunlight is AM1.5G. The sphere is far smaller than the wavelength, and a value for a range is a mean over photon energy.", "The lowest plasmon is taken as the first energy at which ε₁ rises through zero with an ε₂ under 2, or under 5 if that zero is sharp. The strongest peak of energy loss can lie far higher."], "values": {"unscreened_plasma_energy_of_free_electrons_eV": 4.87, "least_unscreened_plasma_energy_over_polarisations_eV": 4.15, "polarisation_of_plasmon_and_onset": "in the direction in which the crystal conducts best", "lowest_plasmon_eV": 3.03, "interband_onset_eV": null, "width_of_clear_window_above_plasmon_eV": 0.06, "reflectance_percent": {"450 nm": 56, "550 nm": 73, "633 nm": 79, "650 nm": 80}, "permittivity_at_633_nm": {"ε1": -9.7, "ε2": 4.4}, "interband_ε2": {"0.5 eV": 84, "0.75 eV": 39, "1 eV": 24, "1.25 eV": 13, "1.5 eV": 8.0, "2 eV": 4.0, "3 eV": 1.4, "5 eV": 4.6}, "plasmonic_quality_−ε1/ε2_at_633_nm": 2.2, "colour_CIELAB": {"L*": 88, "a*": -2, "b*": 16, "C*": 16}, "sunlight_absorbed_by_an_opaque_piece_percent": 25, "daylight_through_a_10_nm_film_percent": 62, "width_of_hyperbolic_range_eV": 0.0, "absorption_of_a_small_sphere_in_water_um2_per_um3": {"400 to 700 nm": 61, "700 to 1350 nm": 3.1}, "mean_interband_ε2_from_800_to_2500_nm": 29}, "structure": {"cell": {"a": 6.405, "b": 7.379, "c": 6.364, "beta": 109.33}, "sites": [["Sc", "2e", 0, 0.1167, 0.25], ["Sc", "2e", 0, 0.6279, 0.25], ["Sc", "2f", 0.5, 0.3622, 0.25], ["Zr", "2f", 0.5, 0.892, 0.25], ["S", "4g", 0.2419, 0.1301, 0.9964], ["S", "4g", 0.252, 0.3759, 0.501]], "relaxed_in": "r²SCAN", "starting_structure": "a calculated one from the Alexandria database"}, "ground_state": {"method": "r²SCAN", "program": "dft", "energy_above_hull_meV_per_atom": 82, "magnetic_order": "none"}, "notes_on_the_results": {"notes": ["The free electrons' plasma energy is 4.87 eV (5.6 at 26° from c, 4.8 at 45° from a and 4.2 along b). The plasmon is given for light polarised in the direction in which the crystal conducts best. With the transitions between bands, the lowest plasmon lies at 3.03 eV, where that polarisation's ε₁ rises through zero and ε₂, with the free electrons' part, is 1.1.", "Up to 8 eV, the mean ε₂ of the transitions between bands has a local peak of 7.9 at 6.1 eV. For light polarised in the direction in which the crystal conducts best, the ε₂ of the transitions between bands is already over 1 at 0.3 eV, the lowest energy that is looked at, so no onset is given. But it falls under 1 higher up. Counting only energies below 5 eV, it stays there longest from 3.19 eV, and that stretch ends at 3.60 eV. It stays under 1 from the plasmon up to 3.09 eV, which is a clear window of 0.06 eV, less than the transitions are smeared by.", "At 633 nm, depending on the polarisation, the reflectance runs from 77 to 80%, a contrast of 4 points by the unrounded values.", "Between 0.5 and 5 eV, a small sphere of it in water absorbs with its most prominent peak at 2.58 eV, where its cross-section for each volume is 128 μm² per μm³ and ε is −3.1 + 1.5i for the polarisation that absorbs most. The sphere's plasmon needs ε₁ near −3.5 and a small ε₂.", "From 3.03 eV to 3.24 eV, ε₁ is negative for one polarisation and positive for another. But to count as hyperbolic it has to be larger in size than ε₂ in both, and no such range is 0.05 eV wide. Within that stretch it comes nearest at 3.13 eV, where ε is −0.71 + 1.5i along b and 0.53 + 1.1i at 32° from a."]}, "run_times": {"this_property": ["r²SCAN single point with independent-particle optics (16 atoms, 210 k-points, 105-point k-mesh for the optics, 195 bands, k·p interpolation between the k-points): 51 s on 16 vCPUs (AMD EPYC)."]}}